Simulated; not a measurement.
{"title": "Diffusion of Ge through ordered Ti₂CN, by Ti vacancies", "series": ["Ge in conducting nitrides, on a metal's site", "Guests in ordered Ti₂CN, on the Ti site"], "method": "Plane-wave PAW DFT in our DFT code, in a neutral periodic cell of the ideal crystal, of fixed size, at 0 K, with no zero-point energy or spin–orbit coupling. The learned potential PET-OMat-S 1.0 proposed starting structures, and gives none of the values. r²SCAN relaxed them with quicker settings: a 2×2×2 k-mesh, a smearing of 0.2 eV, coarser grids, larger cores for a host's late metals, and plane waves that fade out around 390 eV. r²SCAN's energies are single points at those structures, on a 6×6×6 mesh (interpolated from a coarser one) with that cutoff at 510 eV and a search for lower electronic and magnetic states, and are extrapolated from a smearing of 0.1 eV to none. PBEsol, RPBE and optB86b-vdW gave single points on the coarse mesh, with spin only where r²SCAN has moments and with those structures stretched to each one's own lattice, and take r²SCAN's correction for the mesh.", "search": "The potential found 28 forms and tried 136 paths between them. r²SCAN then made 15 relaxations, screened the saddles that could matter by single points, and made 10 climbing-image elastic bands, from bent starts. No saddle's vibrations were calculated. The search allows one vacancy, within 5.4 Å of the guest, and at most one host atom on a wrong site, so it leaves out clusters of vacancies. This is diffusion through the perfect lattice, while in a real film grain boundaries are often much faster.", "definitions": "The migration barrier is the highest saddle of the lowest path found on which the guest can travel without end, over the defect's lowest form. The pair has to travel as a whole, so the vacancy must also get round the guest, or leave it and come back. A binding energy is positive where the two attract. The activation energies are the highest saddle over the lone guest on its site, with and without the cost of making the vacancy, and hold at low temperature while few guests are paired. But where a vacancy costs less than the binding energy, most guests on these sites are paired in equilibrium, so the one with equilibrium vacancies counts from the pair, and equals the migration barrier. Clusters aren't allowed for. A guest that prefers another sort of site has to pay that difference too. A removed host atom joins its own pure element (hexagonal close-packed Ti; diamond; N₂ gas), so energies for different sites aren't for one equilibrium. A relaxation volume is by how much the defect would swell the crystal at a fixed shape (which the bulk modulus also assumes), and directions are on the conventional cell's three axes.", "known_errors": "Against measurements, the main method's activation energies with equilibrium vacancies, taken at a pure element's chemical potential or midway between the two and not at these records' narrower limits, were 51% off on average (2.25 eV, and at worst 101% too high, for Mo in MoSi₂) for 10 cases in TiC, ZrC, NbC, NiAl, MoSi₂, TiSi₂, CoSi₂ and TiN, and 9 were too high. That misses our mark for the values. The other functionals erred alike. The cell's size and the search's limits explain a part. The rest, which wasn't tested, is probably that real samples are off stoichiometry, and diffuse by clusters of defects or along boundaries. So diffusion in a real film may be many decades faster. The barrier wasn't checked apart from the other terms. In tests, a final mesh 1.6 times as dense moved 9 barriers by 0.01 eV on average (0.4% of their size, and 0.03 eV at most), and 21 vacancies' formation energies by 0.03 eV on average (1.4% of their size, and 0.13 eV at most). Cells of twice the size moved 14 barriers by 0.09 eV on average (3.0% of their size, and 0.39 eV at most), and 12 vacancies' formation energies by 0.07 eV on average (2.3% of their size, and 0.29 eV at most). VASP in our DFT code's place moved 7 barriers by 0.01 eV on average (0.3% of their size, and 0.02 eV at most), and 4 vacancies' formation energies by 0.01 eV on average (0.3% of their size, and 0.02 eV at most). The search can miss a lower path or form. Of 53 routes that a test searched again, twice as hard and with other potentials, 4 ended with a saddle or a resting form over 0.1 eV lower, and 2 with one that much higher, by up to 23% of the barrier. Binding energies are less sure in proportion. The denser mesh moved 7 of them by 0.03 eV on average (9% of their size, and 0.06 eV at most), and the larger cells moved 10 by 0.04 eV (10%, and 0.14 eV at most).", "host": {"name": "ordered Ti₂CN", "structure": "rock salt with C and N in the γ-LiFeO₂ order, as a model of the random alloy", "space_group": "I4_1/amd (141)", "r²SCAN lattice constants, Å": [4.272, 4.272, 8.582], "r²SCAN bulk modulus, GPa": 280, "supercell": "128 sites, at least 12.08 Å from their images", "formation energy, eV per atom": {"r²SCAN": -1.54, "PBEsol": -1.47, "RPBE": -1.24, "optB86b-vdW": -1.49}, "r²SCAN mean Bader charges, e": {"Ti": 1.83, "C": -1.9, "N": -1.76}}, "values": {"migration barrier, eV": {"r²SCAN": 3.93, "PBEsol": 4.1, "RPBE": 3.64, "optB86b-vdW": 3.96}, "vacancy's formation energy, eV": {"against pure Ti": {"r²SCAN": 5.65, "PBEsol": 6.03, "RPBE": 5.2, "optB86b-vdW": 5.8}}, "activation energy with equilibrium vacancies, eV": {"against pure Ti": {"r²SCAN": 9.26, "PBEsol": 9.88, "RPBE": 8.57, "optB86b-vdW": 9.5}}, "binding energy of the lowest pair, eV": {"r²SCAN": 0.32, "PBEsol": 0.25, "RPBE": 0.28, "optB86b-vdW": 0.25}, "activation energy at a fixed concentration of vacancies, eV": {"r²SCAN": 3.61, "PBEsol": 3.85, "RPBE": 3.36, "optB86b-vdW": 3.71}, "r²SCAN binding energy of a pair 5.25 Å apart, partly with the quicker settings, eV": 0.05, "the path's highest hop that moves the guest": {"in which": "the guest moves 2.6 Å", "its top over the lowest pair, eV": {"r²SCAN": 1.74, "PBEsol": 1.8, "RPBE": 1.68, "optB86b-vdW": 1.75}}, "directions": "That barrier is for travel in all three dimensions.", "agreement": "r²SCAN, PBEsol, RPBE and optB86b-vdW put the migration barrier from 3.64 to 4.10 eV, a spread of 12% of r²SCAN's value."}, "rates": {"about": "Each is log₁₀ of a rate in s⁻¹, as ν exp(−E/kT) with that functional's energy. ν is 6.5 THz, the frequency in a sine-shaped well of the limiting hop's r²SCAN height, length and mass. That leaves out the entropy and the number of equivalent hops, which can add two or more decades, and an error of 0.1 eV is 0.75 decades at 400 °C.", "one pair's passages over the highest saddle": {"100 °C": {"r²SCAN": -40.2, "PBEsol": -42.5, "RPBE": -36.4, "optB86b-vdW": -40.6}, "400 °C": {"r²SCAN": -16.6, "PBEsol": -17.9, "RPBE": -14.5, "optB86b-vdW": -16.8}, "800 °C": {"r²SCAN": -5.6, "PBEsol": -6.4, "RPBE": -4.3, "optB86b-vdW": -5.8}}}, "the lowest form, in r²SCAN": {"form": "The guest is on a site of Ti, 0.12 Å from its centre. Empty site: Ti (4.3 Å from the guest).", "guest's nearest atoms' distances, Å": {"C": [1.98, 2.03, 2.04], "N": [2.16, 2.16, 2.34]}, "guest's Bader charge, e": 1.69, "guest's Bader volume, Å³": 8.4, "guest's moment, μB": 0.0, "relaxation volume, Å³": -0.5, "atoms around the guest (x y z from it, Å)": "C 0.00 -1.97 -0.15; C 0.00 2.03 -0.15; C 0.00 -0.01 2.04; N 2.16 0.00 -0.14; N -2.16 0.00 -0.14; N 0.00 -0.01 -2.34; Ti 0.00 2.13 2.00; Ti 0.00 -2.22 1.95; Ti 2.16 -0.02 2.04; Ti -2.16 -0.02 2.04; Ti 2.16 2.11 -0.17; Ti -2.16 2.11 -0.17; Ti 2.13 -2.23 -0.16; Ti -2.13 -2.23 -0.16; Ti 0.00 2.10 -2.29; Ti 2.13 -0.03 -2.32; Ti -2.13 -0.03 -2.32; Ti 0.00 -2.20 -2.26"}, "the highest saddle, in r²SCAN": {"on a hop in which": "an atom of Ti moves 2.93 Å", "that atom's nearest atoms' distances, Å": {"N": [1.84, 2.29], "C": [1.95, 2.1]}, "guest's nearest atoms' distances, Å": {"C": [1.92, 2.02, 2.2], "N": [2.03, 2.31], "Ti": [2.44]}, "guest's Bader charge, e": 1.37, "guest's Bader volume, Å³": 9.2, "guest's moment, μB": 0.0, "relaxation volume, Å³": 7.3, "atoms around the guest (x y z from it, Å)": "C -0.14 -0.13 1.91; C -0.14 2.00 -0.29; N 2.00 -0.12 -0.29; C -0.21 -2.18 -0.25; N -2.28 -0.23 -0.28; Ti -0.98 -1.16 -1.91; N 0.10 0.12 -2.66; Ti -0.16 2.06 1.87; Ti 2.04 -0.14 1.93; Ti 2.02 2.05 -0.33; Ti -0.14 -2.31 1.85; Ti -2.31 -0.14 1.87; Ti 1.98 -2.28 -0.38; Ti -2.29 1.98 -0.37; Ti -0.16 2.06 -2.47; Ti 2.04 -0.14 -2.49; N 1.99 2.01 1.87; Ti -2.41 -2.38 -0.19"}, "path": {"about": "Energies here are r²SCAN's with the quicker settings, over form A, which is the lowest with the final ones. These hops can be repeated without end, and each round advances the guest by 2.14 Å along [0 1 0] on average.", "forms": {"A": {"energy, eV": 0.0, "form": "The guest is on a site of Ti, 0.12 Å from its centre. Empty site: Ti (4.3 Å from the guest)."}, "B": {"energy, eV": 0.03, "form": "The guest is on a site of Ti, 0.44 Å from its centre. Empty site: Ti (2.6 Å from the guest)."}, "C": {"energy, eV": 0.31, "form": "The guest is on a site of Ti, 0.11 Å from its centre. Empty site: Ti (2.9 Å from the guest)."}, "D": {"energy, eV": 0.32, "form": "The guest is on a site of Ti, 0.25 Å from its centre. Empty site: Ti (2.8 Å from the guest)."}}, "hops": [{"from": "B", "to": "C", "in which": "the guest moves 2.48 Å", "top, eV": 1.68}, {"from": "C", "to": "D", "in which": "an atom of Ti moves 2.93 Å", "top, eV": 3.89}, {"from": "D", "to": "D", "in which": "the guest moves 2.6 Å", "top, eV": 1.74}, {"from": "D", "to": "C", "in which": "an atom of Ti moves 2.93 Å", "top, eV": 3.89}, {"from": "C", "to": "B", "in which": "the guest moves 2.48 Å", "top, eV": 1.68}]}, "run_times": ["r²SCAN relaxation of the perfect supercell, in our DFT code (128 atoms): 63 s on 16 vCPUs (AMD EPYC).", "r²SCAN single points at the full cutoff, on the fine mesh with a search for lower electronic states, and on the coarse mesh, in our DFT code, 2 runs (127 to 128 atoms): 909 to 1,407 s each on 16 vCPUs (AMD EPYC).", "single points in PBEsol, RPBE, optB86b-vdW, in our DFT code, 2 runs (127 to 128 atoms): 143 to 156 s each on 8 vCPUs (AMD EPYC).", "relaxations of a reference crystal or molecule in each functional, in our DFT code, 10 runs (2 to 8 atoms): 5 to 119 s each on 8 vCPUs (AMD EPYC).", "a search for forms and paths with the learned potential PET-OMat-S 1.0, which only proposes structures (127 atoms): 1,290 s on 8 vCPUs (AMD EPYC).", "a stretch of the search for the lowest path, which is many r²SCAN relaxations and elastic bands, in our DFT code (127 atoms): 211 s on one H100.", "r²SCAN single points at the full cutoff, on the fine mesh with a search for lower electronic states, and on the coarse mesh, in our DFT code, 6 runs (127 to 128 atoms): 37 to 53 s each on one H100.", "single points in PBEsol, RPBE, optB86b-vdW, in our DFT code, 2 runs (127 to 128 atoms): 11 to 38 s each on one H100.", "a search for single sites' forms with the learned potential PET-OMat-S 1.0, which only proposes structures, 2 runs (127 to 128 atoms): 69 to 212 s each on 4 vCPUs (AMD EPYC, Intel Xeon).", "r²SCAN relaxations of one site, in our DFT code, 2 runs (127 to 128 atoms): 84 to 420 s each on 8 vCPUs (AMD EPYC, AMD EPYC 9755)."]}